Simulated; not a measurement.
{"formula": "Ba2TiSi2O8", "space_group": "P4bm", "property": "point defect", "of": {"defect": "N on O's site", "site": ["O", "2b", 0.5, 0, 0.3673]}, "method": {"name": "DD-RSH-CAM supercell at one k-point, with the atoms held where r²SCAN left them after a search in PBEsol, and corrected for its size", "program": "VASP 6.6.1, with our DFT code for the band gap and the permittivities, and pydefect 0.10.1 for the correction", "known_error": "Four deep acceptors' levels were 0.4 to 1.2 eV deeper than measured."}, "notes": ["VASP then ran DD-RSH-CAM on three of the defect's structures and on the perfect cell, with the atoms held. Those are the states that were stable in r²SCAN or might become so, and the hybrid hasn't tested any other charge. The valence-band top is the perfect cell's highest level, moved by r²SCAN's step from its k-point to the true top, and the gap of 8.4 eV is DD-RSH-CAM's by our DFT code. DD-RSH-CAM's share of exact exchange falls from 100% at short range to 32% at long range, which is the inverse of the crystal's electronic permittivity, and is half way between at 0.3 Å. Where a band edge is made of d levels whose shell isn't full, DD-RSH-CAM's gap can be far too wide: by 1 to 3 eV in the monoxides from MnO to NiO (Liu et al., 2020, J. Phys.: Condens. Matter 32, 015502). In our tests it is 0.7 eV too wide in TiO₂, whose shell is empty, and in LiCoO₂, whose cobalt has no moment, it is 6.5 eV where HSE06 gives 4.2.", "Each charge's spin was chosen at a k-point that splits degenerate levels, and in PBEsol unless another came close there, so a higher one may be the true one. Only the nearest neighbours are listed, so longer bonds may be left out.", "The remaining notes are on the crystal's structure and ground state.", "In a wide-gap oxide of Ti, V, Nb, Ta, Mo or W, the gap in r²SCAN is typically 0 to 15% below the measured edge of absorption, by our tests."], "caution": "Some of these results are doubtful; see the notes after them.", "values": {"host_band_gap_eV": 8.4, "stable_charges": [1, 0, -1], "transition_levels": [{"charges": "+1/0", "above_valence_band_eV": 2.19, "below_conduction_band_eV": 6.21}, {"charges": "0/-1", "above_valence_band_eV": 3.65, "below_conduction_band_eV": 4.75}]}, "structure": {"cell": {"a": 8.552, "c": 5.214}, "sites": [["Ba", "4c", 0.1731, 0.6731, 0], ["Ti", "2a", 0, 0, 0.4596], ["Si", "4c", 0.3719, 0.8719, 0.4831], ["O", "2a", 0, 0, 0.7833], ["O", "2b", 0.5, 0, 0.3673], ["O", "4c", 0.3736, 0.8736, 0.7884], ["O", "8d", 0.0772, 0.2073, 0.3518]], "relaxed_in": "r²SCAN", "starting_structure": "a measured one from the Crystallography Open Database"}, "ground_state": {"method": "r²SCAN", "program": "our DFT code", "energy_above_hull_meV_per_atom": 0, "magnetic_order": "none"}, "notes_on_the_results": {"notes": ["Charges from +1 to −1 were calculated, in a supercell of 52 atoms whose images lie 10.0 Å apart. There, at one mean-value k-point, away from Γ, VASP relaxed 13 defect structures with PBEsol, and then, with r²SCAN, the best at each charge that the defect held. A relaxation stops, often at its first step in the second functional, once it is predicted to gain under 4 meV more in the first or 8 meV in the second, and that gain is counted. One that runs out of steps may have up to 50 meV left. The size correction (after Kumagai and Oba) uses a static permittivity of 8.1 to 16.4 by axis. Of three sites it is on the one that is lowest at a charge of −1, by 0.32 and 0.63 eV in PBEsol. Its other charges were started only there, and on another site its levels may differ. Of the four sites that O has, only three were calculated.", "As the Fermi level rises through the gap, the defect's charge goes from +1 to 0, then −1. (+1/0) lies 2.19 eV above the valence-band top and 6.21 eV below the conduction-band bottom. (0/−1) lies 3.65 eV above the valence-band top and 4.75 eV below the conduction-band bottom.", "Counting from the valence-band top, the study from r²SCAN's energies, in HSE06's gap of 5.8 eV, has (+1/0) at 1.11 eV; (0/−1) at 2.15 eV. That puts (+1/0) 4.74 eV and (0/−1) 3.70 eV below HSE06's conduction-band bottom.", "At a charge of −1, it has 2 Si at 1.66 Å, where O had 2 Si at 1.66 Å. At a charge of 0, with one unpaired electron and 74% of the atoms' spin on one N, it has 2 Si at 1.72 Å, where O had 2 Si at 1.66 Å. At a charge of +1, with two unpaired electrons and 67% of the atoms' spin on one N, it has 2 Si at 1.74 Å, where O had 2 Si at 1.66 Å.", "At a charge of +1, DD-RSH-CAM leaves a force of 1.9 eV/Å, net of any in the perfect cell, on an atom, so that state might gain up to some tenths of an eV by relaxing."]}, "run_times": {"this_property": ["Our DFT code, r²SCAN DFPT permittivity and Born charges with their ground state (26 atoms, 24 k-points, further k-points of its own for the field's response): 20 s on 16 vCPUs (AMD EPYC).", "Our DFT code, RPA@r²SCAN dielectric matrix at one q-point with its ground state (26 atoms, 2 k-points, 1,591 empty bands, 150 eV screening cutoff): 42 s on 16 vCPUs (AMD EPYC).", "Our DFT code, DD-RSH-CAM single point (26 atoms, 16 k-points): 67 s on 16 vCPUs (AMD EPYC).", "Our DFT code, DD-RSH-CAM's screened stand-in single point with band energies (26 atoms, 16 k-points, bands at 5 k-points): 2.4 min on 16 vCPUs (AMD EPYC).", "Our DFT code, r²SCAN single point (26 atoms, 24 k-points): 9 s on 4 vCPUs (Intel Xeon 6975P-C).", "Our DFT code, HSE06 single point with band energies (26 atoms, 16 k-points, bands at 5 k-points): 2.0 min on 16 vCPUs (AMD EPYC).", "Our DFT code, r²SCAN single point with band energies (26 atoms, 54 k-points, bands at 4 k-points): 25 s on 4 vCPUs (Intel Xeon 6975P-C).", "Our DFT code, r²SCAN DFPT Γ-point phonons, permittivity and Born charges with their ground state (26 atoms, 24 k-points, further k-points of its own for the field's response): 98 s on 16 vCPUs (AMD EPYC).", "pydefect, finite-size charge corrections, 14 runs: 2 to 3 s each on 4 vCPUs, summing to 29 s.", "Its runs, timed or not, include those on the perfect crystal, and the semilocal search for the defect's structures."]}}